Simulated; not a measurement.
{"formula": "Sn2SbSe3", "space_group": "Immm", "property": "Bader charges", "method": {"name": "r²SCAN+rVV10, with Bader's analysis of the density", "program": "our DFT code", "known_error": "In our tests on over 100 crystals, our DFT code's and VASP's mean charges of an element differed by 0.01 e in the median, and by about 0.3 e at most, in perchlorates, where our DFT code's match a calculation with all the electrons."}, "notes": ["A Bader charge is not an oxidation state: in a salt it's usually smaller, and in an alloy it also counts how the atoms share the space.", "Our own script averages the atoms' charges, and gives any maximum of the density on a bond between two like atoms of a non-metal or metalloid to those atoms.", "Electrons between the atoms, as in an electride, count as an atom's unless the density has a maximum there.", "The values leave out spin–orbit coupling."], "values": {"mean_charges_e": {"Sn": 0.88, "Sb": 0.68, "Se": -0.81}, "mean_basin_volumes_Å3": {"Sn": 23.9, "Sb": 25.4, "Se": 28.7}}, "structure": {"cell": {"a": 4.332, "b": 6.058, "c": 12.15}, "sites": [["Sn", "4i", 0, 0, 0.3342], ["Sb", "2a", 0, 0, 0], ["Se", "2d", 0.5, 0, 0.5], ["Se", "4j", 0.5, 0, 0.1617]], "relaxed_in": "r²SCAN+rVV10", "starting_structure": "a calculated one from the Alexandria database"}, "ground_state": {"method": "r²SCAN+rVV10", "program": "our DFT code", "energy_above_hull_meV_per_atom": 133, "magnetic_order": "none"}, "run_times": {"this_property": ["Our DFT code, r²SCAN+rVV10 single point with Bader charges (6 atoms, 512 k-points): 36 s on 4 vCPUs (Intel Xeon)."]}}